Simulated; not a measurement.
{"what": "the Si 2p and O 1s XPS lines at a defect", "defect": "interstitial H", "place": "1.4 Å into the amorphous SiO₂ from interface 1, the upper (001) face of Si₀.₇₅Ge₀.₂₅ under SiO₂", "stack": "HfO₂/SiO₂ on Si₀.₇₅Ge₀.₂₅(001)", "series": ["XPS lines: interstitial H beside site 99 in a stack of HfO₂/SiO₂ on Si(001), and in stacks of the same bonding, by the channel's share of Ge", "XPS lines: interstitial H in a stack of HfO₂/SiO₂ on Si₀.₇₅Ge₀.₂₅(001), by its depth at interface 1, the upper (001) face of Si₀.₇₅Ge₀.₂₅ under SiO₂"], "model": "The clean cell has 289 atoms and is 10.9 × 10.9 Å in the plane. It repeats 16 Å of Si₀.₇₅Ge₀.₂₅, 6 Å of amorphous SiO₂, 10 Å of amorphous HfO₂ and 6 Å of amorphous SiO₂, with no vacuum. The cell is a periodic stack of 16 Å of Si₀.₇₅Ge₀.₂₅(001), at Si's r²SCAN lattice in the plane, and 10 Å of amorphous HfO₂, of about 9.5 g/cm³, with 6 Å of amorphous SiO₂ between them on each side. The alloy is ordered, and its outermost plane on each face is all Si. The channel's two faces have 24 Si–O and 4 Si–H bonds, and 2 Si–Si between their own atoms. The film has just enough oxygen to close every shell. The learned potentials NEP89 and PET-MAD melted the film and cooled it over about 160 ps, with restraints that kept the faces' chosen bonds, the layers and a small dipole, and kept it from crystallising. It was chosen from several such quenches for a clean gap and a weak field in the channel, in r²SCAN, as HfO₂/SiO₂ on Si(001), whose elements were then changed. r²SCAN made and undid 12 defects in it, to let it settle, and relaxed its atoms and its period. A real interface has many local structures, and this is only one model.", "method": "XPS binding energies by ΔSCF in VASP 6.6.1, with plane waves to 420 eV and PAW potentials, in the screened hybrid HSE06, the meta-GGA r²SCAN and the GGA PBEsol, each self-consistent. A binding energy is the total energy with one core electron taken from one atom, less the ground state's, with the atoms held. The valence electrons relax about the hole. The hole is spherical and has no spin, and the other core electrons are frozen, so there are no multiplets, spin–orbit splittings, satellites or widths. The structures were relaxed beforehand in our DFT code's HSE06. The runs have the one k-point (¼, ¼, ¼). The electron leaves the cell, and the hole's periodic images are removed by this study's own solution of Komsa and Pasquarello's model, with the layers' calculated optical permittivities. That leaves a lone hole at its nearest interface, with the thick layer on each side going on for ever, and with any layer of under 8.5 Å between them as it is. No layer has free carriers. The defect has the lowest form that a search found near its site, from starts that were built by rule or proposed by learned potentials. It's named as it was built, and its bonds show what it became. Only a few of the added and near atoms have a hole. Most near ones were picked for a bond to an added atom or for the largest change of their potential in our DFT code, so they aren't typical. Each charge has the spin that a search for lower electronic states found in our DFT code, and keeps it with the hole. Of the charges that stayed at the defect, those given are up to three that HSE06 has lowest as the Fermi level crosses the gap of Si₀.₇₅Ge₀.₂₅, with the one at its top, and the neutral one of a bare O vacancy. None under −4 was tried, and those over +4 only for some impurities and added protons. The defect's own images are removed by that model too, with static permittivities, and its cell is lined up with the clean stack at the far atoms. The PAW files are Ge_d_GW, H, Hf_sv_GW, O and Si_GW. VASP's warning from BRMIX comes once, as a charged cell's run starts from neutral atoms' densities, and is harmless there. Where mixing didn't settle, a run went on by direct minimisation, and any error from FEXCP is that first try's.", "known_errors": "Against measurements, this study's HSE06 values (r²SCAN's at metals) were off on average by 0.32 eV (28.4%) in 55 shifts of atoms at interfaces or defects (with the right sign in 50 of the 51 of 0.3 eV or more), 0.33 eV (12.1%) in 16 shifts between layers (with the right sign in 16 of the 16 of 0.3 eV or more) and 0.42 eV (42% of a typical shift of 1 eV) in 38 lines counted from another element's or from a metal's Fermi level. Our marks are 25% with nine right signs in ten for each of the first two groups, and 0.5 eV for the third. By those, the first misses. Without GeO₂'s values, whose miss led us to change Ge's PAW file, the first group was 0.29 eV (26.6%) off, and the first misses. 49 more measured values have no calculated one. A measured peak's assignment to a bonding is itself often inferred, and some were measured on another shell, as Ga's and Ge's 3d. Of the shifts in the first two groups, Si's 36 were 0.20 eV (10.8%) off; O's 12 were 0.50 eV (32.1%) off. As a test of the frozen core, HSE06's shifts between gas molecules were set against all-electron ΔSCF in PySCF: Si 2p was, on average over 5 shifts, 0.26 eV (12%) too large; O 1s was, on average over 15 shifts, 0.02 eV (1%) off. In r²SCAN, a cell of twice the area moved six shifts in three clean stacks by up to 0.04 eV (4% of a shift of 1 eV), and a 4 × 4 mesh of k-points by up to 0.01. A shift between two layers includes this model's interface dipole. Its error can only be judged from the band offsets, which have the functional's own error too. In our DFT code's HSE06 its barrier for holes from amorphous HfO₂ into amorphous SiO₂, as a mean over its interfaces, is 0.54 eV (53%) under the median of 2 laboratories' measurements. Over this study's defects the size checks average 0.02, 0.03 and 0.07 eV at charges 0, ±1 and ±2 (about 9, 3 and 6% of the initial-state changes), though far-reaching forms have none. At ±3 and ±4, where few have one, the correction for the defect's images averages 0.4 eV (25%). No higher charge has one, so those are the least sure. ", "notes": ["The Fermi levels given are this cell's. With the changes of HSE06's energies in a cell of twice the area, another charge is the lowest over 19% of the gap.", "An unpaired electron splits the lines of the atoms that it lies on, and the values are of the mean.", "A hole and its periodic images can pull an empty level under the filled ones, and the lowest state then has electrons in that level, which sudden photoemission need not put there. Where that happened or was likely, or the run didn't settle, the value is instead that of the state which direct minimisation reaches from the ground state's orbitals, with no empty bands, of which VASP warns. That is so in r²SCAN and PBEsol for O212 in the clean stack, O247 in the clean stack and O142 in the clean stack, and in PBEsol for O97 in charge +1.", "No value is given where the hole pulls an empty level under the filled ones, and draws electrons into it, which sudden photoemission need not do. That is so in HSE06, r²SCAN and PBEsol for Si85 in charge +1."], "conventions": "A shift is positive where the binding energy is higher, and counts from a layer's mean line in the clean stack: Si 2p from that of the Si₀.₇₅Ge₀.₂₅ and O 1s from that of the amorphous SiO₂ between interfaces 1 and 2. A mean line is that of the layer's regular inner atoms, with their mean initial state and the mean screening of up to three of them. A shift's initial-state part is that of the core's Kohn–Sham level in the ground state, and its final-state part is the rest, which comes from how the hole is screened. Each binding energy is calculated as a difference from the same line in a gas, and put on an absolute scale by the measured Si 2p at 107.3 eV in SiH₄ (as given in Ozaki, arXiv:1607.05544, 2016) and O 1s at 539.9 eV in H₂O (as given in Huang, J. Chem. Theory Comput., 20, 7990, 2024). A shift uses no measured value. The valence edge of Si₀.₇₅Ge₀.₂₅ is its bulk's, at the layer's middle in the clean stack, in each functional's own bands, and a crystal's includes spin–orbit coupling. Its distance from this cell's last filled level is our DFT code's, with r²SCAN's for PBEsol. A measurement from the Fermi level is higher by that level's height over the edge. An IAO charge is an atom's charge in our DFT code's intrinsic atomic orbitals, in HSE06, without the hole. Atoms keep their numbers in the clean stack. A depth counts from the plane that divides two layers, which an interface's own atoms can lie on either side of. Interface 1 is the upper (001) face of Si₀.₇₅Ge₀.₂₅ under SiO₂. Interface 2 is the first interface of SiO₂ with HfO₂. Interface 3 is the second interface of SiO₂ with HfO₂. Interface 4 is the lower (001) face of Si₀.₇₅Ge₀.₂₅ under SiO₂. Added atoms follow the last. A change is an atom's binding energy with the defect, less its own in the clean stack. Places in Å count from the defect's centre, with z across the layers. In the model of the images the defect is three Gaussian charges of either sign, at that centre and 4 Å above and below it, which add up to its own and are fitted to the far atoms' levels. A size check is what a cell of twice the area, relaxed again, would add to a line's initial-state part, going by the potential at that atom in our DFT code's HSE06. The values don't include it.", "mean_lines_of_the_clean_stack": [{"line": "Si 2p", "layer": "Si₀.₇₅Ge₀.₂₅", "inner_atoms": 48, "of_which_a_hole_counts_in_the_mean": 1, "shift_eV": "the zero", "Si 2p binding energy from the valence edge of Si₀.₇₅Ge₀.₂₅, eV": {"HSE06": 99.41, "r²SCAN": 99.54, "PBEsol": 99.83}, "standard_deviation_of_their_initial_state_shifts_in_PBEsol_eV": 0.08, "slope_of_the_layer's_initial_state_shifts_along_z_in_PBEsol_eV_per_nm": 0.04, "part of the line that is screening by the other layers, in the continuum model, eV": 0.02}, {"line": "Si 2p", "layer": "amorphous SiO₂ between interfaces 1 and 2", "inner_atoms": 9, "of_which_a_hole_counts_in_the_mean": 3, "shift_eV": {"HSE06": 3.74, "r²SCAN": 3.82, "PBEsol": 3.44}, "Si 2p binding energy from the valence edge of Si₀.₇₅Ge₀.₂₅, eV": {"HSE06": 103.14, "r²SCAN": 103.36, "PBEsol": 103.27}, "standard_deviation_of_their_initial_state_shifts_in_PBEsol_eV": 0.21, "slope_of_the_layer's_initial_state_shifts_along_z_in_PBEsol_eV_per_nm": -0.34, "part of the line that is screening by the other layers, in the continuum model, eV": -0.55}, {"line": "O 1s", "layer": "amorphous SiO₂ between interfaces 1 and 2", "inner_atoms": 14, "of_which_a_hole_counts_in_the_mean": 3, "shift_eV": "the zero", "O 1s binding energy from the valence edge of Si₀.₇₅Ge₀.₂₅, eV": {"HSE06": 532.23, "r²SCAN": 532.53, "PBEsol": 532.67}, "standard_deviation_of_their_initial_state_shifts_in_PBEsol_eV": 0.16, "slope_of_the_layer's_initial_state_shifts_along_z_in_PBEsol_eV_per_nm": -0.34, "part of the line that is screening by the other layers, in the continuum model, eV": -0.55}, {"line": "O 1s", "layer": "amorphous HfO₂", "inner_atoms": 27, "of_which_a_hole_counts_in_the_mean": 3, "shift_eV": {"HSE06": -1.34, "r²SCAN": -1.39, "PBEsol": -1.31}, "O 1s binding energy from the valence edge of Si₀.₇₅Ge₀.₂₅, eV": {"HSE06": 530.89, "r²SCAN": 531.14, "PBEsol": 531.36}, "standard_deviation_of_their_initial_state_shifts_in_PBEsol_eV": 0.23, "slope_of_the_layer's_initial_state_shifts_along_z_in_PBEsol_eV_per_nm": 0.02, "part of the line that is screening by the other layers, in the continuum model, eV": 0.01}, {"line": "Si 2p", "layer": "amorphous SiO₂ between interfaces 3 and 4", "inner_atoms": 8, "of_which_a_hole_counts_in_the_mean": 3, "shift_eV": {"HSE06": 3.93, "r²SCAN": 4.02, "PBEsol": 3.61}, "Si 2p binding energy from the valence edge of Si₀.₇₅Ge₀.₂₅, eV": {"HSE06": 103.34, "r²SCAN": 103.55, "PBEsol": 103.44}, "standard_deviation_of_their_initial_state_shifts_in_PBEsol_eV": 0.53, "slope_of_the_layer's_initial_state_shifts_along_z_in_PBEsol_eV_per_nm": -0.11, "part of the line that is screening by the other layers, in the continuum model, eV": -0.56}, {"line": "O 1s", "layer": "amorphous SiO₂ between interfaces 3 and 4", "inner_atoms": 16, "of_which_a_hole_counts_in_the_mean": 3, "shift_eV": {"HSE06": 0.05, "r²SCAN": 0.04, "PBEsol": 0.03}, "O 1s binding energy from the valence edge of Si₀.₇₅Ge₀.₂₅, eV": {"HSE06": 532.28, "r²SCAN": 532.57, "PBEsol": 532.7}, "standard_deviation_of_their_initial_state_shifts_in_PBEsol_eV": 0.33, "slope_of_the_layer's_initial_state_shifts_along_z_in_PBEsol_eV_per_nm": -0.11, "part of the line that is screening by the other layers, in the continuum model, eV": -0.55}], "the_same_atoms_in_the_clean_stack": [{"atom": "Si85", "place": "1.7 Å into the Si₀.₇₅Ge₀.₂₅ from interface 1", "bonds_angstrom": {"Si77": 2.361, "Si94": 2.367, "Si95": 2.388, "Ge80": 2.419}, "iao_charge": -0.16, "Si 2p shift, eV": {"HSE06": -0.05, "r²SCAN": -0.06, "PBEsol": -0.06}, "parts_of_PBEsol's_shift_eV": {"initial_state": -0.16, "final_state": 0.1}}, {"atom": "Si96", "place": "0.2 Å into the Si₀.₇₅Ge₀.₂₅ from interface 1", "bonds_angstrom": {"O99": 1.627, "O107": 1.646, "Si88": 2.364, "Ge87": 2.445}, "iao_charge": 1.1, "Si 2p shift, eV": {"HSE06": 1.96, "r²SCAN": 1.99, "PBEsol": 1.77}, "parts_of_PBEsol's_shift_eV": {"initial_state": 1.16, "final_state": 0.61}}, {"atom": "O97", "place": "0.1 Å into the Si₀.₇₅Ge₀.₂₅ from interface 1", "bonds_angstrom": {"Si94": 1.649, "Si91": 1.66}, "bond_angles_degrees": [144], "iao_charge": -0.89, "O 1s shift, eV": {"HSE06": -1.02, "r²SCAN": -0.99, "PBEsol": -0.98}, "parts_of_PBEsol's_shift_eV": {"initial_state": 0.07, "final_state": -1.05}}], "with_the_defect": [{"charge": "+1", "net_spin_moment_mu_B": 0, "Fermi levels at which our DFT code's HSE06 has it lowest of the charges that stayed at the defect, in eV over the valence edge of Si₀.₇₅Ge₀.₂₅ where that layer comes nearest, in a gap of 0.91 eV": [0.0, 0.31], "place": "0.9 Å into the Si₀.₇₅Ge₀.₂₅ from interface 1", "new_bonds_angstrom": {"Si85–H290": 1.58, "Si94–H290": 1.64}, "broken_bonds_angstrom": {"Si85–Si94": 3.11}, "atoms_with_a_hole": [{"atom": "Si85", "which": "bonded to the added H", "place": "1.9 Å into the Si₀.₇₅Ge₀.₂₅ from interface 1", "bonds_angstrom": {"H290": 1.578, "Si77": 2.341, "Si95": 2.387, "Ge80": 2.403}, "iao_charge": 0.14}, {"atom": "Si96", "which": "4.6 Å from the defect's centre", "place": "0.2 Å into the Si₀.₇₅Ge₀.₂₅ from interface 1", "bonds_angstrom": {"O99": 1.63, "O107": 1.636, "Si88": 2.361, "Ge87": 2.448}, "iao_charge": 1.11, "Si 2p shift, eV": {"HSE06": 2.24, "r²SCAN": 2.26, "PBEsol": 2.01}, "parts_of_PBEsol's_shift_eV": {"initial_state": 1.45, "final_state": 0.56}, "change_eV": {"HSE06": 0.28, "r²SCAN": 0.26, "PBEsol": 0.24}, "parts_of_PBEsol's_change_eV": {"initial_state": 0.29, "final_state": -0.05}}, {"atom": "O97", "which": "2.6 Å from the defect's centre", "place": "at interface 1", "bonds_angstrom": {"Si94": 1.605, "Si91": 1.683}, "bond_angles_degrees": [147], "iao_charge": -0.88, "O 1s shift, eV": {"HSE06": -0.04, "r²SCAN": -0.05, "PBEsol": -0.11}, "parts_of_PBEsol's_shift_eV": {"final_state": -1.02}, "change_eV": {"HSE06": 0.98, "r²SCAN": 0.94, "PBEsol": 0.88}, "parts_of_PBEsol's_change_eV": {"initial_state": 0.84, "final_state": 0.04}}], "near_atoms_angstrom": {"H290": [0.0, 0.0, 0.0], "Si85": [-0.81, 0.97, -0.95], "Si94": [1.43, -0.55, 0.58], "O105": [0.78, -1.23, 1.88], "O97": [2.26, 0.79, 0.88], "Si77": [-2.0, -0.6, -2.22], "Si95": [-1.79, 2.53, 0.56], "O220": [-1.0, 0.27, 2.99], "Si86": [2.26, -2.06, -0.92], "Ge80": [0.8, 2.2, -2.24], "Si251": [0.35, -0.57, 3.32], "O99": [-0.51, 3.44, 0.96], "O106": [-2.46, 2.11, 1.97], "Si91": [3.37, 1.93], "Si82": [-3.31, -1.97, -0.83], "Si78": [0.72, -3.33, -2.12], "Si69": [-0.58, -1.95, -3.54], "Si96": [0.68, 4.53, 0.74]}, "PBEsol's initial-state changes of the near atoms' lines, with no hole, eV": {"Si85 2p": 1.08, "Si94 2p": 1.06, "O105 1s": 0.81, "O97 1s": 0.84, "Si77 2p": 0.34, "Si95 2p": 0.37, "O220 1s": 0.4, "Si86 2p": 0.56, "Ge80 2p": 0.41, "Si251 2p": 0.43, "O99 1s": 0.39, "O106 1s": 0.35, "Si91 2p": 0.47, "Si82 2p": 0.3, "Si78 2p": 0.37, "Si69 2p": 0.31}}, {"charge": "0", "net_spin_moment_mu_B": 1, "hirshfeld_spins_in_dft's_HSE06": {"Si88": 0.48}, "place": "1.4 Å into the amorphous SiO₂ from interface 1", "new_bonds_angstrom": {"Si96–H290": 1.49}, "broken_bonds_angstrom": {"Si88–Si96": 3.49}, "atoms_with_a_hole": [{"atom": "Si85", "which": "5.6 Å from the defect's centre", "place": "1.7 Å into the Si₀.₇₅Ge₀.₂₅ from interface 1", "bonds_angstrom": {"Si77": 2.356, "Si94": 2.363, "Si95": 2.381, "Ge80": 2.419}, "iao_charge": -0.14, "Si 2p shift, eV": {"HSE06": -0.06, "r²SCAN": -0.08, "PBEsol": -0.09}, "parts_of_PBEsol's_shift_eV": {"initial_state": -0.18, "final_state": 0.09}, "change_eV": {"HSE06": -0.01, "r²SCAN": -0.02, "PBEsol": -0.03}, "parts_of_PBEsol's_change_eV": {"initial_state": -0.02, "final_state": -0.01}, "size_check_eV": 0.0}, {"atom": "Si96", "which": "bonded to the added H", "place": "0.5 Å into the amorphous SiO₂ from interface 1", "bonds_angstrom": {"H290": 1.487, "O99": 1.627, "O107": 1.628, "Ge87": 2.462}, "iao_charge": 1.17, "Si 2p shift, eV": {"HSE06": 2.1, "r²SCAN": 2.13, "PBEsol": 1.81}, "parts_of_PBEsol's_shift_eV": {"initial_state": 1.03, "final_state": 0.78}, "change_eV": {"HSE06": 0.14, "r²SCAN": 0.14, "PBEsol": 0.05}, "parts_of_PBEsol's_change_eV": {"initial_state": -0.14, "final_state": 0.19}, "size_check_eV": -0.01}, {"atom": "O97", "which": "5.8 Å from the defect's centre", "place": "0.1 Å into the Si₀.₇₅Ge₀.₂₅ from interface 1", "bonds_angstrom": {"Si94": 1.648, "Si91": 1.657}, "bond_angles_degrees": [144], "iao_charge": -0.89, "O 1s shift, eV": {"HSE06": -1.03, "r²SCAN": -1.02, "PBEsol": -1.04}, "parts_of_PBEsol's_shift_eV": {"initial_state": 0.06, "final_state": -1.1}, "change_eV": {"HSE06": -0.01, "r²SCAN": -0.02, "PBEsol": -0.05}, "parts_of_PBEsol's_change_eV": {"initial_state": -0.01, "final_state": -0.04}, "size_check_eV": 0.0}], "near_atoms_angstrom": {"H290": [0.0, 0.0, 0.0], "Si96": [1.04, -0.51, -0.94], "O107": [2.41, -0.62, -0.06], "O99": [0.63, -2.01, -1.43], "H104": [-1.24, 2.22, -0.53], "Si93": [-1.48, 1.79, -1.94], "Ge87": [0.53, 0.84, -2.94], "O201": [0.19, 1.38, 2.88], "Si95": [-2.95, -1.83], "O106": [-1.35, -3.31, -0.4], "Si175": [3.32, -1.18, 1.14], "O242": [2.56, -0.95, 2.58], "Si92": [-3.25, 0.11, -1.94], "O169": [-0.54, -3.11, 2.18], "O103": [-4.02, -0.01, -0.47], "Si84": [-2.26, -1.77, -3.08], "Hf140": [-0.49, 0.1, 4.2], "Si85": [0.47, -4.58, -3.15], "O97": [3.27, -4.53, -1.51]}, "PBEsol's initial-state changes of the near atoms' lines, with no hole, eV": {"Si96 2p": -0.14, "O107 1s": -0.05, "O99 1s": -0.02, "Si93 2p": -0.06, "Ge87 2p": 0.03, "O201 1s": 0.0, "Si95 2p": 0.0, "O106 1s": 0.02, "Si175 2p": -0.05, "O242 1s": -0.02, "Si92 2p": -0.02, "O169 1s": 0.03, "O103 1s": -0.02, "Si84 2p": 0.02, "Hf140 4f": 0.0}}, {"charge": "−1", "net_spin_moment_mu_B": 0, "place": "1.4 Å into the amorphous SiO₂ from interface 1", "new_bonds_angstrom": {"Si96–H290": 1.5}, "broken_bonds_angstrom": {"Si88–Si96": 3.1}, "atoms_with_a_hole": [{"atom": "Si85", "which": "5.6 Å from the defect's centre", "place": "1.8 Å into the Si₀.₇₅Ge₀.₂₅ from interface 1", "bonds_angstrom": {"Si77": 2.357, "Si94": 2.358, "Si95": 2.381, "Ge80": 2.431}, "iao_charge": -0.16, "Si 2p shift, eV": {"HSE06": -0.43, "r²SCAN": -0.42, "PBEsol": -0.38}, "parts_of_PBEsol's_shift_eV": {"initial_state": -0.49, "final_state": 0.11}, "change_eV": {"HSE06": -0.37, "r²SCAN": -0.36}, "parts_of_PBEsol's_change_eV": {"initial_state": -0.33, "final_state": 0.01}, "size_check_eV": -0.03}, {"atom": "Si96", "which": "bonded to the added H", "place": "0.4 Å into the amorphous SiO₂ from interface 1", "bonds_angstrom": {"H290": 1.499, "O99": 1.63, "O107": 1.64, "Ge87": 2.43}, "iao_charge": 1.14, "Si 2p shift, eV": {"HSE06": 1.57, "r²SCAN": 1.62, "PBEsol": 1.4}, "parts_of_PBEsol's_shift_eV": {"initial_state": 0.58, "final_state": 0.82}, "change_eV": {"HSE06": -0.4, "r²SCAN": -0.37, "PBEsol": -0.36}, "parts_of_PBEsol's_change_eV": {"initial_state": -0.59, "final_state": 0.23}, "size_check_eV": -0.02}, {"atom": "O97", "which": "5.7 Å from the defect's centre", "place": "0.1 Å into the Si₀.₇₅Ge₀.₂₅ from interface 1", "bonds_angstrom": {"Si94": 1.643, "Si91": 1.679}, "bond_angles_degrees": [143], "iao_charge": -0.89, "O 1s shift, eV": {"HSE06": -1.5, "r²SCAN": -1.45, "PBEsol": -1.4}, "parts_of_PBEsol's_shift_eV": {"initial_state": -0.33, "final_state": -1.07}, "change_eV": {"HSE06": -0.48, "r²SCAN": -0.46, "PBEsol": -0.42}, "parts_of_PBEsol's_change_eV": {"initial_state": -0.4, "final_state": -0.02}, "size_check_eV": -0.02}], "near_atoms_angstrom": {"H290": [0.0, 0.0, 0.0], "Si96": [1.03, -0.54, -0.94], "O107": [2.35, -0.62, 0.03], "O99": [0.55, -2.05, -1.3], "H104": [-1.34, 2.21, -0.47], "Ge87": [0.44, 0.84, -2.85], "Si93": [-1.57, 1.78, -1.88], "O201": [0.16, 1.35, 2.95], "Si95": [-0.71, -2.98, -1.77], "Si175": [3.28, -1.2, 1.2], "O106": [-1.41, -3.4, -0.35], "O242": [2.53, -0.98, 2.66], "Si92": [-3.31, 0.09, -1.9], "O169": [-0.61, -3.14, 2.25], "O103": [-4.07, -0.05, -0.41], "Si84": [-2.31, -1.8, -3.01], "O289": [1.02, 3.63, 1.89], "Si85": [0.44, -4.58, -3.12], "O97": [3.21, -4.53, -1.46]}, "PBEsol's initial-state changes of the near atoms' lines, with no hole, eV": {"Si96 2p": -0.59, "O107 1s": -0.44, "O99 1s": -0.45, "Ge87 2p": -0.39, "Si93 2p": -0.53, "O201 1s": -0.04, "Si95 2p": -0.3, "Si175 2p": -0.3, "O106 1s": -0.22, "O242 1s": -0.17, "Si92 2p": -0.33, "O169 1s": -0.07, "O103 1s": -0.29, "Si84 2p": -0.27, "O289 1s": -0.09}}], "agreement_of_the_functionals_on_the_changes": {"margin": 0.1, "all methods": {"on_each_atom's_sign": {"agree": 5, "disagree": 0, "too_close_to_tell": 3}, "on_each_pair's_order": {"agree": 22, "disagree": 0, "too_close_to_tell": 6}}, "r²SCAN against HSE06": {"on_each_atom's_sign": {"agree": 6, "disagree": 0, "too_close_to_tell": 2}, "on_each_pair's_order": {"agree": 24, "disagree": 0, "too_close_to_tell": 4}, "mean_difference": -0.0025, "mean_absolute_difference_as_percent_of_the_mean_size": 5.2, "mean_absolute_difference_in_changes_between_atoms_as_percent_of_their_mean_size": 5.0}, "PBEsol against HSE06": {"on_each_atom's_sign": {"agree": 5, "disagree": 0, "too_close_to_tell": 3}, "on_each_pair's_order": {"agree": 22, "disagree": 0, "too_close_to_tell": 6}, "mean_difference": -0.0175, "mean_absolute_difference_as_percent_of_the_mean_size": 16.5, "mean_absolute_difference_in_changes_between_atoms_as_percent_of_their_mean_size": 13.7}}, "median minutes for one hole on 32 CPUs, with each functional starting from the last one's orbitals": {"PBEsol": 17.6, "r²SCAN": 12.9, "HSE06": 76.3}, "run_times": ["single points of the ground state in VASP, in PBEsol, then r²SCAN, then HSE06, 4 runs (289 to 290 atoms): 5,301 to 10,265 s each on 32 vCPUs (AMD EPYC).", "single points with a core hole in VASP, in PBEsol, then r²SCAN, then HSE06, 28 runs (289 to 290 atoms): 3,664 to 10,922 s each on 32 vCPUs (AMD EPYC, Intel Xeon).", "single points with a core hole and no empty bands in VASP, from PBEsol's ground state, in PBEsol, then r²SCAN, 3 runs (289 atoms): 1,570 to 3,064 s each on 32 vCPUs (AMD EPYC, Intel Xeon).", "single points with a core hole and no empty bands in VASP, from PBEsol's ground state, in PBEsol (290 atoms): 1,178 s on 32 vCPUs (AMD EPYC)."]}